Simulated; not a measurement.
{"series": "CHCHC(O)CHCCHC*, on the clean faces of conductors", "what_changes": "the face", "about": "These values are gathered from the members' own records, and the series may have further members that aren't given here. A pair of members is compared in the methods that have both. The methods disagree on it if two put it in opposite orders, each by more than any stated margin, and it's otherwise too close to tell if one is within that margin. Signs are counted likewise. A percentage is null where the mean size is within the margin. Agreement between methods doesn't show that they're right.", "quantities": [{"quantity": "the energy of 7 CH4(g) + H2O(g) → CHCHC(O)CHCCHC* + 13 H2(g), in eV", "methods_and_checks": ["Plane-wave PAW DFT. rev-vdW-DF2 made the structures and vibrations, from starts that learned potentials proposed, and r²SCAN+rVV10, optB88-vdW and RPBE are single points on those structures. optB88-vdW is close kin to rev-vdW-DF2, so their agreement shows little, and RPBE has no dispersion, so it binds large fragments too weakly. A star marks what is adsorbed. Each fragment is alone in its cell on a clean face, where a film that grows is crowded and rough. Energies are electronic, with no zero-point energy unless they say so. Against 9 binding energies of H, O and small molecules on Ru, Rh and Ir, derived from measurements, the mean absolute error was 0.33 eV (29% of the mean size) in rev-vdW-DF2, 0.49 (43%) in r²SCAN+rVV10, 0.33 (29%) in optB88-vdW and 0.29 (25%) in RPBE. In rev-vdW-DF2, all of them were too strong. RPBE's error is mostly that of NH₃ and two alkanes, which it binds too weakly or not at all. In rev-vdW-DF2, 7 differences between them of over 0.2 eV (0.61 on average) were 25% off, and 100% had the right sign. So rev-vdW-DF2 missed our pass mark (0.2 eV and 25%, with differences under 50% off and 85% right in sign). Trends between faces are barely tested. No measured case had a halogen, a precursor or a large ligand, or was on Mo or a compound."], "members": [{"member": "Ni(111)", "rev-vdW-DF2": 8.39, "r²SCAN+rVV10": 9.24, "optB88-vdW": 8.51, "RPBE": 11.43}, {"member": "Ru(0001)", "rev-vdW-DF2": 6.24, "r²SCAN+rVV10": 6.95, "optB88-vdW": 6.49, "RPBE": 9.26}], "agreement": {"margin": 0.05, "all methods but RPBE": {"on_each_member's_sign": {"agree": 2, "disagree": 0}, "on_each_pair's_order": {"agree": 1, "disagree": 0}}, "all methods": {"on_each_member's_sign": {"agree": 2, "disagree": 0}, "on_each_pair's_order": {"agree": 1, "disagree": 0}}, "r²SCAN+rVV10 against rev-vdW-DF2": {"on_each_member's_sign": {"agree": 2, "disagree": 0}, "on_each_pair's_order": {"agree": 1, "disagree": 0}, "mean_difference": 0.78, "mean_absolute_difference_as_percent_of_the_mean_size": 10.7, "mean_absolute_difference_in_changes_between_members_as_percent_of_their_mean_size": 6.5}, "optB88-vdW against rev-vdW-DF2": {"on_each_member's_sign": {"agree": 2, "disagree": 0}, "on_each_pair's_order": {"agree": 1, "disagree": 0}, "mean_difference": 0.185, "mean_absolute_difference_as_percent_of_the_mean_size": 2.5, "mean_absolute_difference_in_changes_between_members_as_percent_of_their_mean_size": 6.0}, "RPBE against rev-vdW-DF2": {"on_each_member's_sign": {"agree": 2, "disagree": 0}, "on_each_pair's_order": {"agree": 1, "disagree": 0}, "mean_difference": 3.03, "mean_absolute_difference_as_percent_of_the_mean_size": 41.4, "mean_absolute_difference_in_changes_between_members_as_percent_of_their_mean_size": 0.9}}}]}